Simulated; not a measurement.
{"formula": "BaAgAu2In", "space_group": "I-4m2", "property": "relaxed structure and formation energy", "method": {"name": "r²SCAN", "program": "dft", "known_error": "On alloys and other crystals with few anions or none in our tests, it missed measured formation enthalpies by 0.05 eV per atom and volumes by 1.5% on average. Its competing phases and elements may have used any of our builds. Put on one zero, their energies agreed within 0.13 meV per atom in nine of ten, but about one magnetic run in fifty ended in another state."}, "notes": ["A learned potential took the relaxation's first steps, and DFT finished it. No distortion of lower symmetry was looked for, except any that an order of spins or orbitals brings, so the crystal may be unstable against one.", "The values with spin–orbit coupling rest on a further run, with no atom moved. All the others leave it out.", "The hull is built from a list of measured and predicted phases of these elements, in the same method. Most of those were relaxed by a learned potential and then loosely by DFT, which in a few left the potential's cell as it was.", "In our tests the cohesive energies of 22 transition metals missed by 0.4 eV per atom on average, and a compound carries its elements' errors in proportion.", "The states at the Fermi level are averaged over about 0.1 eV.", "The formation energy is relative to bcc Ba, fcc Ag, fcc Au and tetragonal In.", "Our list of phases has no other structure of this formula, so none was compared."], "values": {"formation_energy_eV_per_atom": -0.545, "energy_above_hull_meV_per_atom": 28, "cohesive_energy_eV_per_atom": 3.38, "band_gap_eV": 0.0, "states_at_fermi_level_per_eV_per_atom": 0.35, "unenhanced_sommerfeld_coefficient_mJ_per_K2_per_mol_of_atoms": 0.82, "density_g_per_cm3": 9.94, "volume_Å3_per_atom": 25.2, "magnetic_order": "none", "formation_energy_with_spin_orbit_eV_per_atom": -0.547, "band_gap_with_spin_orbit_eV": 0.0, "states_at_fermi_level_with_spin_orbit_per_eV_per_atom": 0.35, "dimensions_of_bonding": 3, "is_polar": false, "nearest_neighbours_Å": {"Au–Au": 2.8, "Ag–Au": 2.84, "Au–In": 2.84, "Ba–Au": 3.45}, "neighbours": {"Ba": "8 Au at 3.45 Å, 4 Ag at 3.87 Å and 4 In at 3.87 Å", "Ag": "4 Au at 2.84 Å, 4 In at 3.15 Å and 4 Ba at 3.87 Å [distorted cuboctahedron]", "Au": "1 Au at 2.80 Å, 2 Ag at 2.84 Å, 2 In at 2.84 Å and 4 Ba at 3.45 Å", "In": "4 Au at 2.84 Å, 4 Ag at 3.15 Å and 4 Ba at 3.87 Å [distorted cuboctahedron]"}, "lowest_mixture_of_other_formulas": [{"formula": "BaAu2In2", "space_group": "Pnma", "share_of_atoms": 0.5, "formation_energy_eV_per_atom": -0.658, "structure_is_from": "the Materials Project"}, {"formula": "BaAu2", "space_group": "P6/mmm", "share_of_atoms": 0.3, "formation_energy_eV_per_atom": -0.816, "structure_is_from": "the Materials Project"}, {"formula": "Ag", "share_of_atoms": 0.2}], "energy_above_that_mixture_meV_per_atom": 28}, "structure": {"cell": {"a": 4.46, "c": 12.666}, "sites": [["Ba", "2a", 0, 0, 0], ["Ag", "2c", 0, 0.5, 0.25], ["Au", "4e", 0, 0, 0.3893], ["In", "2d", 0, 0.5, 0.75]], "relaxed_in": "r²SCAN", "before_relaxation": {"source": "a calculated one from the Alexandria database", "space_group": "I-4m2", "cell": {"a": 4.509, "c": 12.787}, "sites": [["Ba", "2a", 0, 0, 0], ["Ag", "2c", 0, 0.5, 0.25], ["Au", "4e", 0, 0, 0.39], ["In", "2d", 0, 0.5, 0.75]]}}, "notes_on_the_results": {"notes": ["No lower state came from starting with parallel spins."]}, "run_times": {"relaxation_and_ground_state": ["The learned potential PET-MAD, first guess at the structure, which DFT may not use (5 atoms): 17 s on 4 vCPUs (AMD EPYC).", "r²SCAN single point, 5 runs (5 atoms): from 5 s (243 k-points, light settings) to 21 s (800 k-points) on 4 vCPUs (AMD EPYC), summing to 61 s.", "r²SCAN relaxation (5 atoms, 288 k-points, 4 steps): 16 s on 4 vCPUs (AMD EPYC).", "r²SCAN single point with band energies (5 atoms, 400 k-points, bands at 172 k-points): 34 s on 4 vCPUs (AMD EPYC).", "r²SCAN single point with density of states (5 atoms, 147 k-points, 1,176-point k-mesh for the density of states): 18 s on 4 vCPUs (AMD EPYC).", "r²SCAN+SOC single point with density of states (5 atoms, 147 k-points, 1,176-point k-mesh for the density of states): 21 s on 16 vCPUs (AMD EPYC).", "Together these used 15 vCPU-minutes."]}}